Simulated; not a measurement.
{"formula": "Ge4Se3S", "space_group": "P-1", "property": "point defect", "of": {"defect": "S on Ge's site", "site": ["Ge", "2i", 0.244, 0.8698, 0.3799]}, "method": {"name": "HSE06 supercell at one k-point, with the atoms relaxed from where r²SCAN+rVV10 left them after a search in PBEsol, and corrected for its size, with r²SCAN+rVV10's changes of energy in a larger supercell of 144 atoms", "program": "VASP 6.6.1, with our DFT code for the band gap and the permittivities, and pydefect 0.10.1 for the correction", "known_error": "This sort of defect wasn't checked systematically, but donors' levels deeper than 0.1 eV were 0.3 eV from measured ones on average, and anion vacancies' 0.5 eV; those tests had no larger supercell and no relaxation in the hybrid."}, "notes": ["Only the nearest neighbours are listed, so longer bonds may be left out. An element's sites are numbered in the order in which the structure lists them.", "The remaining notes are on the crystal's structure and ground state.", "The gap in r²SCAN+rVV10 is typically 20 to 30% too narrow, by our tests."], "structure": {"cell": {"a": 5.877, "b": 5.877, "c": 11.481, "alpha": 101.78, "beta": 102.24, "gamma": 100.62}, "sites": [["Ge", "2i", 0.1279, 0.2457, 0.1247], ["Ge", "2i", 0.2415, 0.6162, 0.6207], ["Ge", "2i", 0.244, 0.8698, 0.3799], ["Ge", "2i", 0.3624, 0.255, 0.8678], ["Se", "2i", 0.2074, 0.6968, 0.1511], ["Se", "2i", 0.2975, 0.8065, 0.8499], ["Se", "2i", 0.3034, 0.2988, 0.3547], ["S", "2i", 0.1889, 0.2113, 0.6501]], "relaxed_in": "r²SCAN+rVV10", "starting_structure": "an ordered model of a disordered alloy, made by putting other elements into a structure from the Materials Project or the Crystallography Open Database and relaxing it with the learned potential PET-OMat"}, "values": {"host_band_gap_eV": 1.46, "stable_charges": [0, -2], "transition_levels": [{"charges": "0/-2", "above_valence_band_eV": 0.68, "below_conduction_band_eV": 0.79}]}, "ground_state": {"method": "r²SCAN+rVV10", "program": "our DFT code", "energy_above_hull_meV_per_atom": 31, "magnetic_order": "none"}, "notes_on_the_results": {"notes": ["Charges from +2 to −2 were calculated, in a supercell of 64 atoms whose images lie 11.8 Å apart. There, at one mean-value k-point, away from Γ, VASP relaxed 50 defect structures with PBEsol, and then, with r²SCAN+rVV10, the best at each charge that the defect held. A relaxation stops, often at its first step in the second functional, once it is predicted to gain under 4 meV more in the first or 8 meV in the second, and that gain is counted. One that runs out of steps may have up to 50 meV left. The size correction (after Kumagai and Oba) uses a static permittivity of 17 to 22 by axis. Each of three sites of Ge had its own search through the charges. The numbers here are for the site Ge3, on which the defect costs least in r²SCAN+rVV10, to within 0.05 eV, at a charge of 0. Of the four sites that Ge has, only three were calculated.", "VASP then relaxed the perfect cell and five of the defect's structures in HSE06, on the same lattice but without dispersion forces. The perfect cell's atoms moved by up to 0.01 Å, which gained 0.02 eV, and the defect's structures were given the same moves beforehand. The valence-band top is the perfect cell's highest level, moved by r²SCAN's step from its k-point to the true top. The gap of 1.46 eV is HSE06's by our DFT code on r²SCAN's structure, plus the 0.01 eV by which relaxing widened it at the cell's k-point.", "With r²SCAN+rVV10, VASP also relaxed the states that are stable or nearly so in a larger supercell, of 144 atoms whose images lie 15.6 Å apart, and corrected them likewise. That changed their energies by −0.04 eV at 0, −0.06 eV at −1 and −0.01 eV at −2. HSE06 wasn't run in that cell, and its energies at those charges are given the same changes.", "As the Fermi level rises through the gap, the defect's charge goes from 0 to −2. (0/−2) lies 0.68 eV above the valence-band top and 0.79 eV below the conduction-band bottom. It takes more than one electron at once (negative U), and there the charge −1 lies 0.35 eV higher. No positive state was found to be stable in the gap (though the crossing (+1/0) lies only 0.41 eV inside the valence band).", "Counting from the valence-band top, the study from r²SCAN+rVV10's energies, in HSE06's gap of 1.45 eV on r²SCAN's structure, has (0/−2) at 0.61 eV.", "At a charge of 0, it has 2 Se at 2.21 Å, where Ge had 1 S at 2.43 Å and 2 Se at 2.56 Å, and lies 0.6 Å off the site. At a charge of −2, it has 1 S at 2.01 Å and 1 Ge at 2.34 Å, where Ge had 1 S at 2.43 Å and 2 Se at 2.56 Å, and lies 1.8 Å off the site, and one S atom has moved 0.9 Å away from the defect's site.", "At a charge of +2 it can rearrange, but the best such structure that was found misses being stable by 0.42 eV where it comes nearest: it has 1 S at 2.02 Å and 2 Se at 2.26 to 2.32 Å, where Ge had 1 S at 2.43 Å and 2 Se at 2.56 Å, and lies 0.5 Å off the site.", "The defect's own relaxation in HSE06 gained 0.05 eV at +2, 0.02 eV at +1, 0.02 eV at 0, 0.07 eV at −1 and 0.02 eV at −2.", "The following capture's numbers are only for information, and aren't settled, since one of its two states isn't counted as stable. At a charge of −1 the defect can capture a hole from the valence-band top, which frees 1.02 eV. Its luminescence isn't settled, since with the atoms held the charge of 0 didn't stay on the defect, so these numbers are only for information. The atoms then rearrange, by 19.4 amu^½ Å in mass-weighted distance, and give 1.05 eV to phonons, which is more than that, so it gives off no light. Of that relaxation, 0.02 eV is the correction for the cell's size, mostly for the ions' polarisation beyond it. The motion and its forces are only those within the cell. An atom moves by 1.5 Å or more, so that distance is too long if a like site lies nearer. By the forces that set off that motion, the phonons' mean energy is 5 meV, and so the Huang–Rhys factor is 219. The two states' parabolas cross 0.00 eV up, which is the classical barrier to capture without light. Any error in HSE06's gap passes into these energies. This capture is at the level (0/−1), 1.02 eV above the valence-band top and 0.44 eV below the conduction-band bottom. That isn't among the levels above, since the state at a charge of −1 misses being stable by 0.35 eV where it comes nearest. In that state, with one unpaired electron and 53% of the atoms' spin on two Ge, two S and two Se, it has 1 S at 1.99 Å and 1 Ge at 2.33 Å, where Ge had 1 S at 2.43 Å and 2 Se at 2.56 Å, and lies 1.8 Å off the site, and one S atom has moved 0.8 Å away from the defect's site.", "The levels on the other sites are only for information, and are from r²SCAN+rVV10's energies in the first supercell, counted from HSE06's valence-band top. On Ge2 it costs 0.13 eV more in mid-gap, and has (0/−1) at 0.53 eV; (−1/−2) at 0.67 eV. On Ge1 it costs 0.36 eV more in mid-gap, and has no level in the gap."]}, "run_times": {"this_property": ["Our DFT code, r²SCAN single point (16 atoms, 32 k-points): 13 s on 4 vCPUs (AMD EPYC).", "Our DFT code, r²SCAN single point (16 atoms, 140 k-points): 18 s on 16 vCPUs (AMD EPYC).", "Our DFT code, r²SCAN single point with band energies, 3 runs (16 atoms): from 8 s (60 k-points, bands at 4 k-points) to 20 s (32 k-points, bands at 133 k-points) on 16 vCPUs (AMD EPYC), summing to 41 s.", "Our DFT code, r²SCAN single point with band energies (16 atoms, 32 k-points, bands at 15 k-points): 17 s on 4 vCPUs (AMD EPYC).", "Our DFT code, HSE06 single point with band energies (16 atoms, 60 k-points, bands at 9 k-points): 6.8 min on 32 vCPUs (AMD EPYC).", "Our DFT code, r²SCAN DFPT Γ-point phonons, permittivity and Born charges with their ground state (16 atoms, 84 k-points, 216-point k-mesh for the density and further k-points of its own for the field's response): 7.6 min on 16 vCPUs (AMD EPYC).", "pydefect, finite-size charge corrections, 48 runs: 2 to 3 s each on 4 vCPUs (AMD EPYC), summing to 2.1 min.", "Its runs, timed or not, include those on the perfect crystal, and the semilocal search for the defect's structures."]}}